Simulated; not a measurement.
{"material": "amorphous Al₇₂Ti₁₉Mg₉ oxide", "nominal_atomic_percent": {"Al": 28.24, "Mg": 3.53, "O": 60.78, "Ti": 7.45}, "how_its_cells_were_made": "The learned potential PET-MAD-S 1.6 cooled 6 melts of about 99 atoms (starting temperature 2900 to 3600 K) at 65 to 78 K/ps, with its pressure corrected to DFT's, to 45% of their starting temperature, and then to 300 K in a few ps. VASP, in r²SCAN+rVV10 without spin, then relaxed each glass's atoms and volume at 0 K. Springs kept the hot anions from pairing. So fast a quench leaves more disorder than a real glass has, and the composition may really crystallise or unmix.", "cell": "Number 1 of 6. One cell's values scatter about the glass's.", "atoms_in_the_cell": {"Al": 28, "Mg": 4, "O": 60, "Ti": 7}, "structure": {"method": "A learned potential's quench, last relaxed in r²SCAN+rVV10 by our DFT code.", "cubic_cell_side_angstrom": 10.218, "positions_angstrom": {"Al": [[3.84, 4.1, 4.09], [4.93, 0.73, 0.4], [0.49, 6.27, 8.57], [7.68, 5.29, 8.1], [6.27, 2.59, 8.29], [4.34, 1.5, 3.39], [2.89, 8.46, 0.59], [9.48, 3.34, 5.49], [9.98, 5.04, 0.91], [5.25, 7.95, 9.92], [6.81, 5.38, 1.13], [1.73, 0.25, 8.58], [6.68, 8.37, 7.2], [3.26, 3.87, 1.51], [2.1, 1.19, 1.15], [8.55, 1.12, 7.67], [3.41, 7.59, 7.77], [1.87, 4.93, 6.46], [1.51, 8.2, 6.01], [4.56, 8.88, 5.14], [2.71, 1.0, 5.47], [9.78, 8.97, 7.74], [4.16, 5.58, 9.41], [0.17, 5.8, 4.07], [4.96, 4.82, 6.43], [0.44, 9.24, 1.7], [5.74, 7.69, 2.63], [6.77, 0.78, 5.42]], "Mg": [[8.49, 8.37, 4.75], [0.09, 3.43, 8.64], [6.56, 3.32, 3.47], [0.13, 2.79, 2.44]], "O": [[9.43, 5.16, 8.06], [8.83, 6.5, 4.25], [5.49, 4.59, 4.64], [9.44, 2.59, 7.05], [8.68, 1.41, 2.07], [1.87, 8.87, 7.85], [0.48, 4.67, 5.41], [7.81, 1.68, 9.2], [0.97, 0.58, 2.43], [5.56, 6.14, 0.1], [8.1, 3.99, 4.6], [8.49, 0.28, 5.13], [5.91, 9.57, 5.99], [7.06, 3.72, 1.61], [7.43, 7.05, 8.48], [6.56, 6.14, 2.73], [9.1, 9.16, 0.75], [4.26, 9.45, 10.1], [9.93, 7.77, 9.03], [6.73, 8.37, 0.68], [4.97, 1.83, 9.28], [1.72, 7.91, 1.91], [0.02, 2.24, 4.32], [4.24, 5.87, 7.7], [3.29, 7.18, 9.58], [9.97, 8.24, 6.18], [1.51, 7.04, 4.39], [1.92, 3.76, 7.78], [2.21, 1.67, 9.6], [4.53, 3.24, 2.61], [5.18, 8.2, 8.14], [4.79, 3.29, 7.36], [3.63, 4.07, 10.04], [3.09, 5.25, 2.74], [3.82, 0.06, 4.41], [6.76, 5.1, 6.63], [10.21, 0.41, 8.19], [8.46, 6.05, 0.65], [4.56, 7.53, 4.0], [9.51, 9.15, 3.16], [2.79, 1.17, 7.24], [6.53, 0.83, 1.11], [6.94, 4.07, 9.11], [1.89, 2.87, 1.68], [4.21, 7.77, 1.69], [3.19, 2.43, 4.54], [3.32, 8.15, 6.08], [1.33, 10.08, 5.25], [6.97, 1.71, 6.88], [0.99, 5.5, 10.03], [7.0, 7.38, 5.7], [6.02, 1.55, 4.05], [1.65, 6.5, 7.24], [3.31, 4.93, 5.54], [1.63, 9.73, 0.26], [6.8, 9.0, 3.2], [0.12, 4.87, 2.59], [9.57, 3.35, 0.41], [8.03, 9.47, 7.75], [3.79, 0.92, 1.76]], "Ti": [[10.14, 0.43, 4.2], [7.92, 2.39, 0.65], [7.75, 9.9, 1.92], [3.33, 2.65, 8.37], [2.93, 7.04, 3.12], [8.29, 7.69, 9.99], [7.22, 5.73, 4.81]]}}, "density": {"method": "The volume that VASP's r²SCAN+rVV10 gave after the learned potential's quench.", "known_error": "It was 4% from the measured density (root mean square) in 45 oxide glasses and dense films.", "g_per_cm3": 3.34}, "thermal_conductivity": {"method": "Calculated by the harmonic theory of Allen and Feldman, in r²SCAN+rVV10 without spin, by our plane-wave PAW DFT code. That relaxed the cell's atoms again at its volume, to 0.003 eV/Å, and found its force constants by perturbation theory, at 500 eV and Γ. They were interpolated to 4×4×4 wavevectors, with the long-ranged forces of the Born charges. A mode's diffusivity sums its couplings to the others by the heat flux, and we gave that sum's delta function a Gaussian's standard deviation of 1.5 meV, which is four spacings of the lower half of the modes. The modes have Bose–Einstein statistics, and the structure is frozen at every temperature. Anharmonicity, the long free paths of sound waves, any electrons' heat and a film's interfaces are left out.", "known_error": "It usually reads low, and it failed its check on films. For about 55 bulk oxide glasses at room temperature, it gave a median 0.8 of the measured value, and 0.65 to 1.1 for eight in ten. About a quarter of those were measured as diffusivities, which we multiplied by our own heat capacities. For 19 oxide and nitride films the median was 0.8 too, but that range was 0.5 to 1.6, and it predicted the changes between one laboratory's films no better than assuming none. In–Zn and In–Ga–Zn oxides read 0.45 to 0.75, and no oxide of Hf or Zr could be checked. Other temperatures are nearly unchecked, and the cold values can be much lower still, as Si₃N₄'s was at 100 K.", "at_300_k_w_per_m_k": 1.46, "along_x_y_and_z_at_300_k_w_per_m_k": [1.43, 1.5, 1.46], "by_temperature_w_per_m_k": {"100 K": 0.572, "150 K": 0.9, "200 K": 1.15, "250 K": 1.33, "300 K": 1.46, "400 K": 1.63, "500 K": 1.73, "600 K": 1.79}}, "dielectric_response": {"method": "Perturbation theory in r²SCAN+rVV10 by our DFT code, on a shifted 2×2×2 mesh, with the ions' part from the harmonic modes at Γ. One soft mode can dominate that part in a cell.", "known_error": "These weren't themselves checked against measurements. In 356 oxide cells both constants were a median 2% above those of a method in VASP, whose static constant erred by about 25% against measured oxides. That one was 1.6 to 1.8 times too high for five of nine films with much La or Zr, and only 0.4 to 0.6 of the four highest measured constants, those of Nb₂O₅, SrTa₂O₆, LaLuO₃ and a bismuth borate.", "electronic_dielectric_constant": 3.34, "static_dielectric_constant": 12.4, "mean_born_charges_e": {"Al": 2.9, "Mg": 2.08, "O": -2.0, "Ti": 4.35}}, "run_times": ["r²SCAN+rVV10 relaxation, perturbation theory with a field and Allen–Feldman sums in our DFT code (99 atoms): 364 s on 16 vCPUs (AMD EPYC)."]}